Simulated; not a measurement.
{"formula": "W3Mo5", "space_group": "Pmm2", "property": "relaxed structure and formation energy", "method": {"name": "r²SCAN", "program": "dft", "known_error": "On alloys and other crystals with few anions or none in our tests, it missed measured formation enthalpies by 0.05 eV per atom and volumes by 1.5% on average. Its competing phases and elements may have used any of our builds. Put on one zero, their energies agreed within 0.13 meV per atom in nine of ten, but about one magnetic run in fifty ended in another state."}, "notes": ["A learned potential took the relaxation's first steps, and DFT finished it. No distortion of lower symmetry was looked for, except any that an order of spins or orbitals brings, so the crystal may be unstable against one.", "The values with spin–orbit coupling rest on a further run, with no atom moved. All the others leave it out.", "The hull is built from a list of measured and predicted phases of these elements, in the same method. Most of those were relaxed by a learned potential and then loosely by DFT, which in a few left the potential's cell as it was.", "In our tests the cohesive energies of 22 transition metals missed by 0.4 eV per atom on average, and a compound carries its elements' errors in proportion.", "The states at the Fermi level are averaged over about 0.1 eV.", "A label such as W1 counts that element's sites, in the structure's order.", "The formation energy is relative to bcc W and bcc Mo.", "Our list of phases has no other structure of this formula, so none was compared."], "values": {"formation_energy_eV_per_atom": 0.001, "energy_above_hull_meV_per_atom": 7, "cohesive_energy_eV_per_atom": 6.51, "band_gap_eV": 0.0, "states_at_fermi_level_per_eV_per_atom": 0.51, "unenhanced_sommerfeld_coefficient_mJ_per_K2_per_mol_of_atoms": 1.2, "density_g_per_cm3": 13.6, "volume_Å3_per_atom": 15.74, "magnetic_order": "none", "formation_energy_with_spin_orbit_eV_per_atom": 0.008, "band_gap_with_spin_orbit_eV": 0.0, "states_at_fermi_level_with_spin_orbit_per_eV_per_atom": 0.5, "dimensions_of_bonding": 3, "is_polar": true, "nearest_neighbours_Å": {"Mo–Mo": 2.73, "W–Mo": 2.73, "W–W": 2.74}, "neighbours": {"W1": "8 Mo (2 at 2.73, 4 at 2.74 and 2 at 3.16 Å) and 6 W (2 at 2.74 and 4 at 3.16 Å)", "W2": "8 W (4 at 2.74 and 4 at 3.16 Å) and 6 Mo (4 at 2.74 and 2 at 3.16 Å)", "W3": "6 Mo (2 at 2.73 and 4 at 3.16 Å) and 8 W (6 at 2.74 and 2 at 3.16 Å)", "Mo1 and Mo5": "10 Mo (6 at 2.73 to 2.74 and 4 at 3.15 to 3.16 Å) and 4 W (2 at 2.73 to 2.74 and 2 at 3.16 Å)", "Mo2": "12 Mo (8 at 2.73 to 2.74 and 4 at 3.15 to 3.16 Å) and 2 W at 3.16 Å", "Mo3": "2 W at 2.73 Å and 12 Mo (6 at 2.73 to 2.74 and 6 at 3.15 to 3.16 Å)", "Mo4": "6 Mo (2 at 2.73 and 4 at 3.16 Å) and 8 W (6 at 2.74 and 2 at 3.16 Å)"}, "lowest_mixture_of_other_formulas": [{"formula": "WMo", "space_group": "Pm-3m", "share_of_atoms": 0.75, "formation_energy_eV_per_atom": -0.008, "structure_is_from": "OQMD"}, {"formula": "Mo", "share_of_atoms": 0.25}], "energy_above_that_mixture_meV_per_atom": 7}, "structure": {"cell": {"a": 3.158, "b": 4.467, "c": 8.929}, "sites": [["W", "1a", 0, 0, 0], ["W", "1b", 0, 0.5, 0.2506], ["W", "1c", 0.5, 0, 0.2508], ["Mo", "1a", 0, 0, 0.5008], ["Mo", "1b", 0, 0.5, 0.7502], ["Mo", "1c", 0.5, 0, 0.7504], ["Mo", "1d", 0.5, 0.5, 0.0002], ["Mo", "1d", 0.5, 0.5, 0.5009]], "relaxed_in": "r²SCAN", "before_relaxation": {"source": "a calculated one from the Alexandria database", "space_group": "Pmm2", "cell": {"a": 3.181, "b": 4.481, "c": 8.957}, "sites": [["W", "1a", 0, 0, 0], ["W", "1b", 0, 0.5, 0.2509], ["W", "1c", 0.5, 0, 0.251], ["Mo", "1a", 0, 0, 0.5012], ["Mo", "1b", 0, 0.5, 0.7503], ["Mo", "1c", 0.5, 0, 0.7505], ["Mo", "1d", 0.5, 0.5, 0.0001], ["Mo", "1d", 0.5, 0.5, 0.5012]]}}, "notes_on_the_results": {"notes": ["The relaxed crystal is itself among the listed phases, one from Alexandria.", "No lower state came from starting with parallel spins."]}, "run_times": {"relaxation_and_ground_state": ["The learned potential PET-MAD, first guess at the structure, which DFT may not use (8 atoms): 14 s on 4 vCPUs (Intel Xeon).", "r²SCAN single point, 5 runs (8 atoms): from 17 s (72 k-points, spin-polarised) to 33 s (252 k-points, spin-polarised, light settings) on 4 vCPUs, summing to 1.9 min.", "r²SCAN relaxation, 2 runs (8 atoms, 5 steps): 25 s (288 k-points) and 56 s (704 k-points) on 4 vCPUs (Intel Xeon 6975P-C).", "r²SCAN single point with band energies (8 atoms, 378 k-points, bands at 308 k-points): 26 s on 4 vCPUs (Intel Xeon 6975P-C).", "r²SCAN single point with density of states (8 atoms, 180 k-points, 1,440-point k-mesh for the density of states): 42 s on 4 vCPUs (Intel Xeon Platinum 8124M).", "r²SCAN+SOC single point with density of states (8 atoms, 180 k-points, 1,440-point k-mesh for the density of states): 2.2 min on 4 vCPUs (Intel Xeon Platinum 8488C).", "Together these used 27 vCPU-minutes."]}}